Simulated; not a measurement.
{"material": "amorphous Ge₇₅Nb₁₈Bi₇ oxide", "nominal_atomic_percent": {"Bi": 2.29, "Ge": 24.55, "Nb": 5.89, "O": 67.27}, "how_its_cells_were_made": "The learned potential PET-MAD-S 1.6 cooled 6 melts of about 99 atoms (starting temperature 3300 to 3600 K) at 72 to 79 K/ps, with its pressure corrected to DFT's, to 45% of their starting temperature, and then to 300 K in a few ps. VASP, in r²SCAN+rVV10 without spin, then relaxed each glass's atoms and volume at 0 K. Springs kept the hot anions from pairing. So fast a quench leaves more disorder than a real glass has, and the composition may really crystallise or unmix.", "cells": 6, "density": {"method": "The volume that VASP's r²SCAN+rVV10 gave after the learned potential's quench.", "known_error": "It was 4% from the measured density (root mean square) in 45 oxide glasses and dense films.", "caution": "Some of these results are doubtful; see the notes after them.", "g_per_cm3": 3.99, "notes_on_the_results": {"caution": ["In cells 5 and 6, 10 to 15% of the volume lies over 2.2 Å from any atom, where another cell of this glass has 1%. Such holes can put the density, the conductivity and the dielectric constants far under a dense film's."]}}, "thermal_conductivity": {"method": "Calculated by the harmonic theory of Allen and Feldman, in r²SCAN+rVV10 without spin, by our plane-wave PAW DFT code. That relaxed each cell's atoms again at its volume, to 0.003 eV/Å, and found its force constants by perturbation theory, at 500 eV and Γ. They were interpolated to 4×4×4 wavevectors, with the long-ranged forces of the Born charges. A mode's diffusivity sums its couplings to the others by the heat flux, and we gave that sum's delta function a Gaussian's standard deviation of 1.1 meV, which is four spacings of the lower half of the modes. The modes have Bose–Einstein statistics, and the structure is frozen at every temperature. Anharmonicity, the long free paths of sound waves, any electrons' heat and a film's interfaces are left out.", "known_error": "It usually reads low, and it failed its check on films. For about 55 bulk oxide glasses at room temperature, it gave a median 0.8 of the measured value, and 0.65 to 1.1 for eight in ten. About a quarter of those were measured as diffusivities, which we multiplied by our own heat capacities. For 19 oxide and nitride films the median was 0.8 too, but that range was 0.5 to 1.6, and it predicted the changes between one laboratory's films no better than assuming none. In–Zn and In–Ga–Zn oxides read 0.45 to 0.75, and no oxide of Hf or Zr could be checked. Other temperatures are nearly unchecked, and the cold values can be much lower still, as Si₃N₄'s was at 100 K.", "numerical_tests": "In tests on three to fourteen oxide cells each, other k-points, a higher cutoff or HSE06 moved the value at 300 K by under 2%. Twice the atoms moved Al₂O₃'s by 2%, and SiO₂'s by −1 ± 8%. VASP's force constants, with our own sum, agreed within 3% in two cells.", "cautions": ["Some of these results are doubtful; see the notes after them."], "at_300_k_w_per_m_k": 0.521, "its_standard_error_over_the_cells": 0.03, "by_cell_at_300_k_w_per_m_k": {"1": 0.568, "2": 0.542, "3": 0.561, "4": 0.59, "5": 0.403, "6": 0.461}, "thermal_diffusivity_at_300_k_mm2_per_s": 0.283, "by_temperature_w_per_m_k": {"100 K": 0.315, "150 K": 0.401, "200 K": 0.455, "250 K": 0.493, "300 K": 0.521, "400 K": 0.558, "500 K": 0.581, "600 K": 0.595}, "notes_on_the_results": {"cautions": ["In cell 5, some interpolated modes away from Γ are imaginary, and are left out."]}}, "minimum_thermal_conductivity": {"method": "Cahill and Pohl's formula, for comparison, with the speeds of sound from Voigt's averages of VASP's r²SCAN+rVV10 elastic constants. For those a learned potential proposed how the ions follow a strain.", "known_error": "For about 75 oxides and nitrides, the value at 300 K was a median 1.0 times the measured one, and 0.7 to 1.6 for eight in ten. Such cells' Young's moduli average about a fifth under the measured ones, so the speeds are probably a tenth low.", "longitudinal_and_transverse_speeds_km_per_s": [3.61, 2.06], "at_300_k_w_per_m_k": 0.64, "at_high_temperature_w_per_m_k": 0.67}, "thermodynamics": {"method": "Our harmonic sums over the same r²SCAN+rVV10 modes of our DFT code, at constant volume.", "known_error": "They weren't checked against measurements. They leave out anharmonicity, expansion, the glass transition and the configurational entropy.", "heat_capacity_j_per_g_k": {"100 K": 0.205, "150 K": 0.294, "200 K": 0.363, "250 K": 0.417, "300 K": 0.46, "400 K": 0.519, "500 K": 0.556, "600 K": 0.579}, "vibrational_entropy_at_300_k_j_per_k_and_mole_of_atoms": 20.1, "zero_point_energy_mev_per_atom": 76.3}, "vibrations": {"method": "Our sums over the same harmonic r²SCAN+rVV10 modes and Allen–Feldman diffusivities of our DFT code, with the cells pooled. A participation ratio is 1 where all atoms share a mode's energy equally.", "known_error": "They weren't checked against measurements. In four cells of various glasses, VASP's wavenumbers agreed within about 5 cm⁻¹ (root mean square). So small a cell describes the lowest band poorly, and overstates a localised mode's participation ratio.", "columns": ["per cent of the modes", "their mean diffusivity in mm²/s", "per cent of the conductivity at 300 K", "their mean participation ratio at Γ", "per cent of the infrared intensity at Γ, by the Born charges of every cell"], "by_wavenumber_per_cm": {"0 to 100": [11.3, 0.518, 28.5, 0.33, 0.5], "100 to 200": [17.2, 0.361, 29.3, 0.44, 2.8], "200 to 300": [17.9, 0.294, 23.2, 0.43, 10.1], "300 to 400": [10.8, 0.179, 7.8, 0.33, 5.6], "400 to 500": [7.7, 0.098, 2.6, 0.18, 7.5], "500 to 600": [10.1, 0.102, 3.0, 0.18, 10.9], "600 to 700": [4.2, 0.092, 0.9, 0.09, 9.5], "700 to 800": [6.3, 0.125, 1.4, 0.12, 25.2], "800 to 900": [7.4, 0.207, 2.2, 0.18, 21.6], "900 to 1000": [6.2, 0.136, 1.0, 0.12, 5.3], "1000 to 1100": [1.0, 0.031, 0.0, 0.03, 0.9]}}, "dielectric_response": {"method": "Perturbation theory in r²SCAN+rVV10 by our DFT code, on a shifted 2×2×2 mesh, with the ions' part from the harmonic modes at Γ. One soft mode can dominate that part in a cell, so these are medians over every cell.", "known_error": "These weren't themselves checked against measurements. In 356 oxide cells both constants were a median 2% above those of a method in VASP, whose static constant erred by about 25% against measured oxides. That one was 1.6 to 1.8 times too high for five of nine films with much La or Zr, and only 0.4 to 0.6 of the four highest measured constants, those of Nb₂O₅, SrTa₂O₆, LaLuO₃ and a bismuth borate.", "electronic_dielectric_constant": 3.02, "static_dielectric_constant": 7.9, "mean_born_charges_e": {"Bi": 3.36, "Ge": 3.49, "Nb": 5.18, "O": -1.84}}, "run_times": ["r²SCAN+rVV10 relaxation, perturbation theory with a field and Allen–Feldman sums in our DFT code, 6 runs (97 to 101 atoms): 572 to 1,682 s each on 16 vCPUs (AMD EPYC)."]}